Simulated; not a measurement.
{"formula": "Y4Mg2C", "space_group": "Cmmm", "property": "plasma frequency and Fermi velocity", "method": {"name": "r²SCAN", "program": "The DFT code and BoltzTraP2 26.3.1", "known_error": "In our tests on 28 metals, its plasma frequencies missed the measured ones by 13% in the median and were mostly too high, most of all in the magnets Fe and FeSn, at 1.7 and 2.6 times the measured."}, "notes": ["BoltzTraP2 interpolated the bands from 3546 irreducible k-points. The sums over the Fermi surface are at 300 K, without spin–orbit coupling. The plasma frequency is Drude's, unscreened. All electrons are taken to have one mean free path λ, which isn't calculated. Correlations that make electrons heavier are left out."], "values": {"plasma_frequency_eV": 0.95, "rms_fermi_velocity_1e5_m_per_s": 1.5, "resistivity_times_mean_free_path_1e-16_ohm_m2": 94.3, "lowest_plasma_frequency_eV": 0.88, "highest_plasma_frequency_eV": 1.05, "resistivity_times_mean_free_path_along_best_axis_1e-16_ohm_m2": 76.7, "resistivity_times_mean_free_path_along_worst_axis_1e-16_ohm_m2": 117}, "structure": {"cell": {"a": 4.98, "b": 14.435, "c": 5.033}, "sites": [["Y", "2a", 0, 0, 0], ["Y", "2c", 0.5, 0, 0.5], ["Y", "4i", 0, 0.3342, 0], ["Mg", "4j", 0, 0.1741, 0.5], ["C", "2b", 0.5, 0, 0]], "relaxed_in": "r²SCAN", "starting_structure": "a calculated one from the Open Quantum Materials Database"}, "ground_state": {"method": "r²SCAN", "program": "dft", "energy_above_hull_meV_per_atom": 0, "magnetic_order": "none"}, "notes_on_the_results": {"notes": ["The plasma frequency is 1.05 eV along c, 0.92 along a and 0.88 along b, with a root mean square of 0.95. On their own k-mesh, these sums have 0.40 states per eV and atom at the Fermi level.", "The resistivity times λ is 76.7 × 10⁻¹⁶ Ω m² along c, 97.7 along a and 117 along b, with a harmonic mean of 94.3."]}, "run_times": {"this_property": ["r²SCAN single point with band energies (7 atoms, 240 k-points, bands at 84 k-points): 18 s on 4 vCPUs (AMD EPYC).", "r²SCAN single point with band energies, 9 runs (7 atoms, 240 k-points): from 7 s (bands at 216 k-points) to 29 s (bands at 1,773 k-points) on 16 vCPUs (AMD EPYC), summing to 2.2 min.", "BoltzTraP2, band interpolation and Boltzmann transport, 4 runs (7 atoms, 6 bands): from 3 s (516 irreducible k-points) to 13 s (1,330 irreducible k-points) on 4 vCPUs (AMD EPYC), summing to 25 s.", "BoltzTraP2, band interpolation and Boltzmann transport (7 atoms, 6 bands, 3,546 irreducible k-points): 40 s on 32 vCPUs (Intel Xeon).", "Together these used 59 vCPU-minutes."]}}